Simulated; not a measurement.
{"formula": "CaMgIr2Ga2", "space_group": "P-3m1", "property": "electric field gradients and quadrupole couplings", "method": {"name": "r²SCAN", "program": "dft", "known_error": "These runs use's own PAW data, which differ from the ground state's."}, "notes": ["The gradients are for atoms at rest. Vzz is the tensor's principal value of largest size. A coupling is the size of eQVzz/h, for the isotope's tabulated quadrupole moment Q (Stone, IAEA, INDC(NDS)-0833, 2021).", "Spin–orbit coupling is left out, which can move the gradients at and beside Ir. In our tests it moved some heavy elements' by next to nothing, and Bi's in Bi₂Se₃ by over half."], "caution": "Some of these results are doubtful; see the notes after them.", "values": {"sites": {"Ca": {"Vzz_1e21_V_per_m2": -1.2, "asymmetry": 0.0, "isotope": "43Ca", "quadrupole_coupling_size_MHz": 1.18, "highest_NQR_line_MHz": 0.253}, "Mg": {"Vzz_1e21_V_per_m2": 1.67, "asymmetry": 0.0, "isotope": "25Mg", "quadrupole_coupling_size_MHz": 8.05, "highest_NQR_line_MHz": 2.41}, "Ir": {"Vzz_1e21_V_per_m2": 0.38, "asymmetry": 0.0, "Vzz_axis": "along c (towards a neighbouring Ga)", "isotope": "191Ir", "quadrupole_coupling_size_MHz": 7.49, "highest_NQR_line_MHz": 3.74}, "Ga": {"Vzz_1e21_V_per_m2": 6.7, "asymmetry": 0.0, "isotope": "69Ga", "quadrupole_coupling_size_MHz": 27.7, "highest_NQR_line_MHz": 13.9}}}, "structure": {"cell": {"a": 4.285, "c": 6.89}, "sites": [["Ca", "1a", 0, 0, 0], ["Mg", "1b", 0, 0, 0.5], ["Ir", "2d", "1/3", "2/3", 0.3385], ["Ga", "2d", "1/3", "2/3", 0.7164]], "relaxed_in": "r²SCAN", "starting_structure": "a calculated one from the Alexandria database"}, "ground_state": {"method": "r²SCAN", "program": "dft", "energy_above_hull_meV_per_atom": null, "magnetic_order": "none"}, "notes_on_the_results": {"notes": ["At Ir, a coarser mesh of k-points changes the gradient by 25%.", "By Löwdin's projections in the DFT code, Ir's d orbitals hold 8.33 electrons, and dxy + dx²−y² − (dxz + dyz)/2 − dz² is +0.02, with z along the axis of Vzz. These counts move charge from anions to cations, so they compare only between sites with like neighbours, and to about 0.03 electron. A positive imbalance makes Vzz more positive, but uneven p orbitals, which aren't counted, often outweigh it.", "The gradient at Ir is less sure than the known error says.", "At Ca, Mg and Ga, a coarser mesh of k-points may change the gradient by up to a quarter, or by 0.04 × 10²¹ V/m² where it is small.", "The remaining notes are on the crystal's structure and ground state.", "We don't give the energy above the hull, which is in doubt."]}, "run_times": {"this_property": ["r²SCAN single point with electric field gradients (6 atoms, 4,356 k-points): 64 s on 4 vCPUs (Intel Xeon).", "r²SCAN single point with electric field gradients on a coarser k-mesh as a check (6 atoms, 2,025 k-points): 22 s on 4 vCPUs (Intel Xeon).", "r²SCAN single point (6 atoms, 972 k-points): 17 s on 4 vCPUs (AMD EPYC).", "Together these used 6.9 vCPU-minutes."]}}